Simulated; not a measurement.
{"formula": "K3Ba2RuO6", "space_group": "C2/m", "property": "magnetic ordering temperature, exchange couplings and magnons", "method": {"name": "r²SCAN fit to collinear orders' energies, with a classical Monte Carlo", "program": "The DFT code and UppASD 6.0.2", "known_error": "On insulators in our tests, it came within a quarter of the measured ordering temperature for 8 of 17, and was mostly too high."}, "notes": ["The couplings are from the energies of collinear orders, with the relaxed crystal held. 10 runs were made, in cells of up to 24 atoms. The k-meshes have 24 points.", "They are fitted to E = −Σ J e·e over pairs of unit vectors, so a positive J favours parallel spins. There are 5 couplings, out to 8.3 Å, which take in those of longer bonds. They have as many terms as there are energies, so nothing tests the fit.", "The magnons are from linear spin-wave theory without anisotropy.", "The Curie–Weiss temperature is much rougher than an ordering temperature, and can have the wrong sign where couplings compete.", "A coupling's neighbours are the number of such pairs that an atom of its first site has, on average.", "With the same couplings, quantum spins S would have mean-field and Curie–Weiss temperatures (S + 1)/S times as large as these classical ones.", "The remaining notes are on the crystal's structure and ground state.", "r²SCAN can choose the wrong magnetic order, or give one to a crystal that really has none."], "caution": "The crystal's structure or ground state is in some doubt; see the notes after the results.", "values": {"neel_temperature_K": 13, "mean_field_temperature_K": 18, "curie_weiss_temperature_K": -25, "model_keeps_the_order": true, "magnon_bandwidth_meV": 4.0, "fastest_magnon_speed_km_per_s": 2.7, "slowest_magnon_speed_km_per_s": 0.83, "mean_spins_with_what_they_induce_μB": {"Ru": 3.0}, "chief_couplings": [{"pair": "Ru–Ru", "distance_Å": 6.32, "neighbours": 2, "spins": "parallel", "J_meV": -0.54}, {"pair": "Ru–Ru", "distance_Å": 6.36, "neighbours": 4, "spins": "opposed", "J_meV": -0.61}, {"pair": "Ru–Ru", "distance_Å": 6.43, "neighbours": 2, "spins": "opposed", "J_meV": -0.89}, {"pair": "Ru–Ru", "distance_Å": 7.38, "neighbours": 2, "spins": "opposed", "J_meV": -0.7}, {"pair": "Ru–Ru", "distance_Å": 8.27, "neighbours": 4, "spins": "parallel", "J_meV": 0.06}]}, "structure": {"cell": {"a": 6.32, "b": 11.029, "c": 6.427, "beta": 109.2}, "sites": [["K", "2a", 0, 0, 0], ["K", "4g", 0, 0.3467, 0], ["Ba", "4h", 0, 0.1679, 0.5], ["Ru", "2d", 0, 0.5, 0.5], ["O", "4i", 0.2989, 0, 0.686], ["O", "8j", 0.1933, 0.3705, 0.6925]], "relaxed_in": "r²SCAN", "starting_structure": "a calculated one from the Alexandria database"}, "ground_state": {"method": "r²SCAN", "program": "dft", "energy_above_hull_meV_per_atom": 36, "magnetic_order": "antiferromagnetic"}, "notes_on_the_results": {"notes": ["All of one atom's couplings add up to: Ru +4.75 meV. In such a sum each counts as positive where it favours this order. In the model, parallel spins lie 5.6 meV per spin above this order, with the structure held.", "In the model this order is stable against every small turn, so no spiral, canting or other order lies lower.", "The remaining notes are on the crystal's structure and ground state.", "Without a U, the gap in r²SCAN of a compound with moments on an open d shell can be several times too narrow.", "The ground state leaves out spin–orbit coupling, which is strong on Ru, and can change or remove the moments, and with them the order and any gap."]}, "run_times": {"this_property": ["r²SCAN single point, 6 runs (24 atoms, 24 k-points, spin-polarised): 22 to 31 s each on 4 vCPUs (Intel Xeon), summing to 2.5 min.", "r²SCAN single point, 4 runs (24 atoms, 24 k-points, spin-polarised): 11 to 15 s each on 16 vCPUs (Intel Xeon), summing to 52 s.", "UppASD, classical Heisenberg Monte Carlo temperature scan with the model's ground state and spin waves (2 spins and 14 couplings per cell, supercells of some thousands of spins): 19 s on 16 vCPUs (AMD EPYC).", "Together these used 29 vCPU-minutes."]}}